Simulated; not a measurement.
{"formula": "Mg3ZnO4", "space_group": "Cmmm", "property": "self-trapping of a carrier as a small polaron", "of": {"carrier": "electron"}, "method": {"name": "r²SCAN supercell at one k-point, searched from several distortions in PBEsol, with the carrier's self-interaction avoided by taking its energy from an orbital of the distorted, neutral cell and its forces from a run with a twentieth of it, and corrected for the cell's size", "program": "VASP 6.6.1, with our DFT code for the permittivities, and pydefect 0.10.1 for the correction", "known_error": "In 34 cases in oxides and halides, of which only three were free holes, it agreed with measurement on whether a carrier traps itself."}, "notes": ["A starting distortion around a single atom was calculated for Zn and Mg, and for no other element.", "Only a few of the crystal's bonds and sites were distorted, so a trap elsewhere isn't ruled out.", "The remaining notes are on the crystal's structure and ground state.", "The gap in r²SCAN is typically 20 to 30% too narrow, by our tests."], "caution": "Some of these results are doubtful; see the notes after them.", "structure": {"cell": {"a": 5.965, "b": 8.44, "c": 2.987}, "sites": [["Mg", "2a", 0, 0, 0], ["Mg", "4f", 0.25, 0.25, 0.5], ["Zn", "2b", 0.5, 0, 0], ["O", "4h", 0.2452, 0, 0.5], ["O", "4i", 0, 0.2473, 0]], "relaxed_in": "r²SCAN", "starting_structure": "a calculated one from the Alexandria database"}, "values": {"trapping_energy_eV": 0.0}, "ground_state": {"method": "r²SCAN", "program": "our DFT code", "energy_above_hull_meV_per_atom": 24, "magnetic_order": "none"}, "notes_on_the_results": {"notes": ["The supercell has 96 atoms, and its images lie 10.3 Å apart. In that cell, at one mean-value k-point, away from Γ, VASP relaxed four starting distortions with PBEsol, in which none bound the electron, and then the likeliest of them with r²SCAN. In r²SCAN, at that k-point, the undistorted cell's lowest empty orbital is 51% on O, 32% on Zn and 17% on Mg, counting only what lies within spheres about the atoms, which would miss much of it if it is s-like.", "No self-trapped electron was found. Held on a single Zn (one with 6 O neighbours), it costs 0.66 eV more than a free electron at the conduction-band bottom, and is on the verge of spreading out. So the trapping energy is given as 0. A large polaron, wider than the cell, isn't ruled out.", "Another form of this crystal is 1 meV per atom lower, so this one may be unstable to a distortion that this supercell can't hold."]}, "run_times": {"this_property": ["Our DFT code, r²SCAN single point (8 atoms, 120 k-points): 3 s on 4 vCPUs (AMD EPYC).", "Our DFT code, r²SCAN DFPT Γ-point phonons, permittivity and Born charges with their ground state (8 atoms, 120 k-points, further k-points of its own for the field's response): 10 s on 16 vCPUs (AMD EPYC).", "pydefect, finite-size charge corrections, 2 runs: 2 to 4 s each on 4 vCPUs."]}}